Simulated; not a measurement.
{"material": "amorphous In₇₆Ga₂₄ oxide", "family": "amorphous oxide semiconductors", "design": {"base": "In", "second": "Ga", "second_percent": 24, "third": null, "third_percent": 0, "fourth": null, "fourth_percent": 0}, "nominal_atomic_percent": {"Ga": 9.6, "In": 30.4, "O": 60.0}, "method": "One cell of this glass, which learned potentials quenched from the melt and DFT then relaxed. One cell's values scatter about the glass's. Springs kept the hot anions from pairing. So fast a quench leaves more disorder than a real glass has, and the composition may really crystallise or unmix. VASP then calculated the cells in r²SCAN+rVV10 at one k-point, without spin. A cell counts as relaxed if no force is over 0.15 eV/Å. A learned potential proposes how the ions follow a strain or a field, and directions in which it slides are pinned. That can leave one cell's modulus a fifth too high. The moduli are Voigt's averages, an upper bound. Neighbours are counted within 1.32 times the cation's usual distance to its three nearest anions, and their means are over the cations. The mean bond length averages each kind of bond's median. The formation energy is from the elements' crystals and molecules, whose runs had their own cutoff and k-meshes, with no correction. The electrons' responses are plain r²SCAN's. The spectrum is of independent electrons on a finer mesh, with the empty bands raised by HSE06's shift. Tauc's line is fitted where α is 30,000 to 200,000 per cm, and no gap is given where it ends well below the cells' lowest transitions. The index is at 633 nm, from ε∞ in a finite field, with that spectrum's dispersion.", "check_against_measurements": {"summary": "Against measurements on dense films and bulk glasses of oxides and oxynitrides, this method's mean error, and its root-mean-square error in a change, were: density 1% low and 5% (45 cases); Young's modulus 18% low and 21% (29 cases); index 1% high and 3% (34 cases); dielectric constant κ 3% low and 37% (76 cases); Tauc gap 13% low and 23% (31 cases, and 1 with no value). Over amorphous materials of all sorts, they were 1% high and 2% for 50 bond lengths, and 1% high and 13% for 53 coordination numbers. No formation energy or thermal conductivity was compared.", "properties": {"density": {"bar": "met", "least_change_taken_as_resolved": "12%"}, "Young's modulus": {"bar": "missed, with an error in a change of 21% (23% among films), against a bar of 11% and 64% for predicting no change", "least_change_taken_as_resolved": "26%"}, "refractive index": {"bar": "missed, with an error in a change of 4.1% among films, against a bar of 3.5% and 19% for predicting no change", "least_change_taken_as_resolved": "7%"}, "dielectric constant κ": {"bar": "missed, with an error in a change of 37% (45% among films), against a bar of 15% and 90% for predicting no change", "least_change_taken_as_resolved": "57%"}, "mean bond length": {"bar": "missed, with an error in a change of 2.7% among films, against a bar of 2% and 22% for predicting no change", "least_change_taken_as_resolved": "4%"}, "mean coordination number": {"bar": "missed, with an error in a change of 13% (15% among films), against a bar of 10% and 69% for predicting no change", "least_change_taken_as_resolved": "17%"}}}, "atoms_in_the_cell": {"Ga": 10, "In": 30, "O": 60}, "density_g_per_cm3": 6.649, "youngs_modulus_gpa": 96.941, "mean_coordination": 5.525, "mean_bond_length_angstrom": 2.119, "formation_energy_ev_per_atom": -1.81, "bulk_modulus_gpa": 85.097, "shear_modulus_gpa": 36.997, "failures": [], "structure_from_the_learned_potential": {"cubic_cell_side_angstrom": 10.879, "positions_angstrom": {"Ga": [[3.259, 10.652, 1.677], [0.838, 0.455, 5.619], [8.209, 1.797, 3.077], [5.024, 1.215, 10.527], [6.284, 4.49, 6.43], [5.852, 2.871, 2.257], [0.485, 9.876, 0.435], [8.659, 4.558, 3.911], [0.586, 5.095, 3.08], [3.882, 10.771, 6.128]], "In": [[5.414, 7.882, 1.39], [4.714, 6.484, 8.327], [0.246, 1.479, 9.493], [7.381, 7.129, 9.884], [3.638, 5.323, 2.648], [1.137, 4.44, 8.772], [8.793, 1.444, 6.111], [10.279, 7.211, 9.443], [9.099, 9.451, 4.42], [9.294, 7.546, 1.662], [3.326, 2.406, 4.432], [6.282, 7.381, 4.732], [0.422, 1.391, 2.585], [8.204, 10.272, 0.163], [2.1, 6.829, 0.35], [6.012, 10.443, 3.705], [3.2, 5.51, 5.67], [8.629, 4.326, 8.596], [9.246, 3.878, 0.834], [9.389, 6.517, 6.314], [2.394, 2.882, 0.747], [1.258, 8.463, 3.523], [6.474, 9.374, 7.153], [9.704, 9.978, 8.1], [7.299, 1.609, 8.847], [0.316, 3.534, 5.835], [4.042, 9.384, 9.38], [5.511, 4.223, 10.086], [3.613, 2.886, 7.768], [1.695, 8.272, 6.892]], "O": [[3.599, 0.121, 10.714], [2.846, 1.511, 6.447], [7.579, 3.411, 10.227], [10.328, 3.548, 9.848], [3.756, 8.036, 0.081], [0.26, 7.946, 0.369], [7.563, 5.375, 5.229], [2.076, 2.647, 9.487], [2.035, 4.256, 6.873], [10.632, 7.958, 7.393], [5.082, 6.293, 6.162], [8.623, 6.398, 8.319], [1.094, 2.025, 4.549], [1.861, 9.478, 1.761], [8.016, 0.409, 4.388], [6.565, 1.187, 2.355], [5.316, 9.235, 5.436], [7.517, 3.682, 2.542], [7.999, 8.159, 6.005], [9.138, 0.766, 9.546], [9.591, 5.314, 2.426], [8.774, 8.812, 9.506], [7.293, 8.711, 3.424], [10.781, 1.79, 7.056], [5.773, 6.148, 10.789], [3.218, 7.931, 8.132], [5.893, 8.195, 8.772], [6.398, 5.052, 8.202], [2.154, 10.004, 5.861], [0.894, 0.914, 0.578], [7.361, 8.331, 0.798], [2.053, 7.24, 5.146], [2.286, 4.461, 4.089], [4.669, 3.646, 3.333], [9.126, 2.812, 4.487], [10.118, 7.83, 3.614], [10.292, 4.737, 7.345], [0.302, 10.496, 3.854], [10.443, 5.188, 4.745], [7.743, 0.088, 7.395], [5.236, 2.262, 8.989], [1.674, 6.54, 2.459], [9.714, 9.805, 1.428], [9.029, 6.114, 0.029], [2.811, 1.477, 2.352], [0.716, 3.577, 1.922], [1.259, 6.32, 9.402], [6.486, 0.184, 10.259], [4.583, 0.753, 4.644], [4.665, 3.677, 6.053], [9.41, 1.862, 1.725], [4.844, 2.757, 0.673], [0.595, 10.173, 9.353], [7.676, 2.966, 7.158], [3.765, 4.737, 8.895], [4.741, 9.735, 2.208], [10.088, 10.418, 6.12], [3.078, 4.906, 0.722], [5.049, 6.737, 3.089], [4.705, 10.548, 7.776]]}}, "structure_relaxed_by_dft": {"cubic_cell_side_angstrom": 10.841, "positions_angstrom": {"Ga": [[3.241, 10.605, 1.68], [0.907, 0.449, 5.586], [8.165, 1.802, 3.06], [5.0, 1.22, 10.506], [6.285, 4.443, 6.458], [5.819, 2.866, 2.248], [0.473, 9.848, 0.434], [8.622, 4.56, 3.904], [0.583, 5.101, 3.075], [3.887, 10.645, 6.059]], "In": [[5.421, 7.832, 1.41], [4.657, 6.476, 8.247], [0.251, 1.489, 9.41], [7.335, 7.054, 9.856], [3.619, 5.308, 2.597], [1.24, 4.464, 8.763], [8.768, 1.46, 6.1], [10.23, 7.191, 9.378], [9.093, 9.445, 4.384], [9.271, 7.507, 1.675], [3.284, 2.38, 4.387], [6.277, 7.339, 4.73], [0.383, 1.381, 2.572], [8.164, 10.23, 0.175], [2.079, 6.85, 0.346], [6.004, 10.405, 3.685], [3.203, 5.434, 5.63], [8.666, 4.338, 8.599], [9.258, 3.874, 0.824], [9.364, 6.525, 6.263], [2.345, 2.852, 0.733], [1.296, 8.45, 3.576], [6.47, 9.344, 7.149], [9.667, 9.956, 8.068], [7.286, 1.619, 8.838], [0.291, 3.534, 5.845], [4.07, 9.377, 9.368], [5.462, 4.224, 10.05], [3.585, 2.78, 7.721], [1.673, 8.218, 6.89]], "O": [[3.563, 0.131, 10.68], [2.744, 1.379, 6.415], [7.572, 3.382, 10.192], [10.367, 3.555, 9.824], [3.775, 7.993, 0.073], [0.216, 7.906, 0.368], [7.533, 5.381, 5.227], [2.112, 2.605, 9.43], [2.052, 4.167, 6.831], [10.564, 7.978, 7.343], [5.067, 6.239, 6.129], [8.555, 6.397, 8.24], [1.054, 2.039, 4.534], [1.847, 9.419, 1.756], [7.968, 0.416, 4.379], [6.528, 1.167, 2.3], [5.288, 9.196, 5.423], [7.485, 3.668, 2.561], [7.974, 8.178, 5.982], [9.108, 0.76, 9.539], [9.53, 5.354, 2.412], [8.717, 8.787, 9.461], [7.277, 8.663, 3.398], [10.693, 1.847, 7.13], [5.813, 6.059, 0.078], [3.239, 7.98, 8.078], [5.867, 8.153, 8.76], [6.349, 5.077, 8.232], [2.17, 9.847, 5.673], [0.889, 0.938, 0.561], [7.364, 8.275, 0.797], [2.012, 7.127, 5.177], [2.269, 4.425, 4.041], [4.647, 3.649, 3.335], [9.106, 2.807, 4.48], [10.113, 7.798, 3.652], [10.32, 4.802, 7.348], [0.287, 10.467, 3.815], [10.392, 5.173, 4.732], [7.714, 0.122, 7.367], [5.225, 2.267, 8.958], [1.677, 6.545, 2.459], [9.674, 9.787, 1.454], [9.022, 6.029, 10.816], [2.786, 1.469, 2.361], [0.653, 3.582, 1.9], [1.291, 6.386, 9.306], [6.437, 0.148, 10.209], [4.582, 0.768, 4.62], [4.666, 3.601, 6.057], [9.353, 1.852, 1.692], [4.79, 2.767, 0.676], [0.61, 10.122, 9.314], [7.655, 3.016, 7.136], [3.71, 4.726, 8.836], [4.725, 9.683, 2.21], [10.09, 10.439, 6.097], [2.996, 4.885, 0.685], [4.998, 6.726, 3.122], [4.704, 10.537, 7.74]]}}, "run_times": ["melt and quench on the learned potential PET-MAD-S 1.6 (with VASP's single points, to correct its pressure), 6 runs (100 atoms): 2,698 to 5,841 s each on 16 vCPUs (AMD EPYC).", "r²SCAN+rVV10 relaxation in VASP, 6 runs (100 atoms): 3,044 to 6,999 s each on 16 vCPUs (AMD EPYC, Intel Xeon).", "r²SCAN response to a field in VASP, 4 runs (100 atoms): 2,718 to 3,197 s each on 16 vCPUs (AMD EPYC).", "r²SCAN+rVV10 force constants in VASP, 4 runs (100 atoms): 1,390 to 2,499 s each on 16 vCPUs (AMD EPYC, Intel Xeon).", "r²SCAN+rVV10 elastic constants in VASP, 6 runs (100 atoms): 2,294 to 4,001 s each on 16 vCPUs (AMD EPYC, Intel Xeon).", "HSE06 levels in VASP, 4 runs (100 atoms): 218 to 407 s each on 16 vCPUs (AMD EPYC, Intel Xeon).", "r²SCAN optical spectrum in VASP, 4 runs (100 atoms): 1,193 to 2,145 s each on 16 vCPUs (AMD EPYC, Intel Xeon)."]}